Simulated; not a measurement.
{"formula": "ScTi5Ru6", "space_group": "Immm", "property": "Bader charges", "method": {"name": "r²SCAN, with Bader's analysis of the density", "program": "our DFT code", "known_error": "In our tests on over 100 crystals, our DFT code's and VASP's mean charges of an element differed by 0.01 e in the median, and by about 0.3 e at most, in perchlorates, where our DFT code's match a calculation with all the electrons."}, "notes": ["A Bader charge is not an oxidation state: in a salt it's usually smaller, and in an alloy it also counts how the atoms share the space.", "Our own script averages the atoms' charges, and gives any maximum of the density on a bond between two like atoms of a non-metal or metalloid to those atoms.", "Electrons between the atoms, as in an electride, count as an atom's unless the density has a maximum there."], "values": {"mean_charges_e": {"Sc": 1.5, "Ti": 1.44, "Ru": -1.45}, "mean_basin_volumes_Å3": {"Sc": 9.3, "Ti": 9.3, "Ru": 20.1}}, "structure": {"cell": {"a": 4.365, "b": 6.176, "c": 13.092}, "sites": [["Sc", "2a", 0, 0, 0], ["Ti", "2d", 0.5, 0, 0.5], ["Ti", "4i", 0, 0, 0.3338], ["Ti", "4j", 0.5, 0, 0.1679], ["Ru", "4h", 0, 0.243, 0.5], ["Ru", "8l", 0, 0.2534, 0.1694]], "relaxed_in": "r²SCAN", "starting_structure": "a calculated one from the Alexandria database"}, "ground_state": {"method": "r²SCAN", "program": "our DFT code", "energy_above_hull_meV_per_atom": 4, "magnetic_order": "none"}, "run_times": {"this_property": ["Our DFT code, r²SCAN single point with Bader charges (12 atoms, 480 k-points): 36 s on 4 vCPUs (AMD EPYC)."]}}